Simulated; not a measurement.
{"formula": "Gd2Ti2O7", "space_group": "Fd-3m", "property": "a calculation that gave no result", "of": {"calculation": "a slab", "settings": {"faces": 3, "most_electrons": 3000, "hybrid_electrons": 1650, "states": true, "thickness": 12, "hybrid": true}, "face": "(3 3 1)", "cut": "1 of 2"}, "method": {"name": "a slab, for the crystal as relaxed in r²SCAN", "program": "dft"}, "notes": ["The remaining notes are on the crystal's structure and ground state.", "In a wide-gap oxide of Ti, V, Nb, Ta, Mo or W, the gap in r²SCAN is typically 0 to 15% below the measured edge of absorption, by our tests.", "r²SCAN can choose the wrong magnetic order, or give one to a crystal that really has none."], "caution": "The crystal's structure or ground state is in some doubt; see the notes after the results.", "structure": {"origin_choice": 2, "cell": {"a": 10.178}, "sites": [["Gd", "16c", 0, 0, 0], ["Ti", "16d", 0.5, 0.5, 0.5], ["O", "8a", 0.125, 0.125, 0.125], ["O", "48f", 0.4225, 0.125, 0.125]], "relaxed_in": "r²SCAN", "starting_structure": "a calculated one from the Materials Project"}, "ground_state": {"method": "r²SCAN", "program": "dft", "energy_above_hull_meV_per_atom": 0, "magnetic_order": "antiferromagnetic"}, "notes_on_the_results": {"notes": ["The slab of (3 3 1) gave no values. A run needed more time or memory than it was given.", "The remaining notes are on the crystal's structure and ground state.", "Learned potentials relaxed some other structures of this formula and put them higher, and DFT didn't calculate them, so one may still be lower."]}, "run_times": {"this_calculation": ["The learned potential PET-OMat, first guess at the structure, which DFT may not use (22 atoms): 10 s on 4 vCPUs (AMD EPYC).", "The learned potential PET-OMat, screening and relaxations of candidate slabs, 5 runs: from 2.2 min (at most 96 atoms, 1 face) to 8.7 min (at most 200 atoms, 4 faces) on 16 vCPUs, summing to 20 min.", "r²SCAN single point, 11 runs (spin-polarised): from 1.8 min (66 atoms, 4 k-points, cell with vacuum) to 17 min (66 atoms, 9 k-points, cell with vacuum) on 16 vCPUs (AMD EPYC), summing to 86 min.", "r²SCAN single point, 3 runs (22 atoms, spin-polarised): from 28 s to 59 s (both of those: 45 k-points) on 4 vCPUs (AMD EPYC), summing to 2.0 min.", "r²SCAN single point, 4 runs (spin-polarised, cell with vacuum): from 47 min (176 atoms, 9 k-points) to 3.6 h (110 atoms, 48 k-points) on 32 vCPUs (AMD EPYC), summing to 6.7 h.", "r²SCAN relaxation in a fixed cell, 2 runs (6 k-points, spin-polarised, cell with vacuum): 11 min (66 atoms, 7 steps) and 1.8 h (110 atoms, 13 steps) on 16 vCPUs.", "r²SCAN single point with band energies (110 atoms, 6 k-points, bands at 17 k-points, spin-polarised, cell with vacuum): 28 min on 16 vCPUs (AMD EPYC).", "r²SCAN single point with band energies (22 atoms, 3×3×3 k-mesh, bands at 1 k-point, spin-polarised): 26 s on 4 vCPUs (AMD EPYC).", "HSE06 single point with band energies (22 atoms, 3×3×3 k-mesh, bands at 5 k-points, spin-polarised): 2.9 min on 16 vCPUs (Intel Xeon).", "HSE06 single point (66 atoms, 4 k-points, spin-polarised, cell with vacuum): 54 min on 32 vCPUs (Intel Xeon).", "r²SCAN single point, with its SCF unconverged (176 atoms, 9 k-points, spin-polarised, cell with vacuum): 71 min on 32 vCPUs (AMD EPYC).", "r²SCAN single point, out of memory (176 atoms, 9 k-points, spin-polarised, cell with vacuum): 2 s on 32 vCPUs (AMD EPYC).", "r²SCAN single point, out of memory, 2 runs (176 atoms, 32 k-points, spin-polarised, cell with vacuum): 16 to 26 s each on 16 vCPUs (AMD EPYC).", "Together these used 349 vCPU-hours."]}}